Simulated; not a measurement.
{"formula": "WTeO6", "space_group": "R-3", "property": "effective masses", "method": {"name": "r²SCAN without spin–orbit coupling or phonons, as the bare bands' conductivity masses, averaged over each edge's carriers at 300 K", "program": "The DFT code and BoltzTraP2 26.3.1", "known_error": "We have no test on bands as narrow as its holes', whose masses depend strongly on the functional, and whose real carriers often hop as small polarons, while in our tests the electrons' masses of 12 semiconductors were 8% off HSE06's."}, "notes": ["A carrier's mass is the harmonic mean over directions.", "The distance to the next band is the least at one k-point, among the states within 0.1 eV of the edge.", "Coordinates of k are in the reciprocal axes of the conventional cell.", "The remaining notes are on the crystal's structure and ground state.", "The gap in r²SCAN is typically 20 to 30% too narrow, by our tests."], "structure": {"cell": {"a": 5.069, "c": 13.114}, "sites": [["W", "3a", 0, 0, 0], ["Te", "3b", 0, 0, 0.5], ["O", "18f", 0.0003, 0.3964, 0.2504]], "relaxed_in": "r²SCAN", "starting_structure": "a calculated one from the Alexandria database"}, "values": {"electron_mass_mₑ": 0.63, "electron_masses_by_direction_mₑ": {"in the ab plane": 0.64, "along c": 0.62}, "electron_density_of_states_mass_mₑ": 1.3, "effective_density_of_conduction_states_at_300_K_per_cm3": 3.8e+19, "conduction_bottom_at": "zone-boundary point k = (0, 0.5, 1)", "distance_to_the_next_conduction_band_eV": 1.25, "hole_mass_mₑ": 3.3, "hole_masses_by_direction_mₑ": {"in the ab plane": 4.1, "along c": 2.4}, "hole_density_of_states_mass_mₑ": 7.6, "effective_density_of_valence_states_at_300_K_per_cm3": 5.2e+20, "valence_top_at": "Γ", "distance_to_the_next_valence_band_eV": 0.0}, "ground_state": {"method": "r²SCAN", "program": "dft", "energy_above_hull_meV_per_atom": 22, "magnetic_order": "none"}, "notes_on_the_results": {"notes": ["Two bands meet at the valence top."]}, "run_times": {"this_property": ["r²SCAN single point with band energies, 3 runs (8 atoms, 98 k-points): from 5 s (bands at 1 k-point) to 18 s (bands at 265 k-points) on 4 vCPUs (AMD EPYC), summing to 32 s.", "r²SCAN single point with band energies, 3 runs (8 atoms, 98 k-points): from 7 s (bands at 300 k-points) to 8 s (bands at 320 k-points) on 16 vCPUs (AMD EPYC), summing to 23 s.", "BoltzTraP2, band interpolation and Boltzmann transport (8 atoms, 5 bands, 615 irreducible k-points): 11 s on 4 vCPUs (Intel Xeon).", "Together these used 9.0 vCPU-minutes."]}}